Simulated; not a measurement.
{"what": "the W 4f, Hf 4f and O 1s XPS lines at a defect", "defect": "a vacancy of O", "place": "2.0 Å from the electrode's outer plane at interface 1", "stack": "orthorhombic Hf₀.₅Zr₀.₅O₂ between W(001) electrodes", "series": ["XPS lines: A vacancy of O (3-fold in the interior), in a stack of orthorhombic Hf₀.₅Zr₀.₅O₂ between W(001) electrodes, by its depth", "XPS lines: A vacancy of O at the interface, for orthorhombic Hf₀.₅Zr₀.₅O₂ between electrodes, by the electrode"], "model": "The clean cell has 258 atoms and an area of 133 Å², with sides of 11.4 and 11.7 Å. It repeats the electrode and the oxide with no vacuum, so it's a shorted capacitor with two interfaces, whose outer planes of metal are 18.3 Å apart. The electrode is 6 atomic planes of bcc W(001). It's strained by +3.0% and −1.2% in the plane, to fit the oxide, which has r²SCAN's lattice. The oxide has its exact formula, with no further oxygen for the electrode. Its interior is polarised across the layers, from interface 2 towards interface 1, and its planes of Hf and Zr alternate. From interface 1 to 2, its planes of 10 cations have 10, 20, 20, 20, 20, 18 and 12 O atoms before, between and after them. At interface 2 the electrode has drawn O outwards, so that the oxide's outer layers there are rebuilt and have O vacancies of their own. The learned potential PET-MAD annealed its faces from 2200 K, with springs that kept the electrode whole and the layers from mixing. r²SCAN took the lowest of 3 such stacks, tried 14 local disturbances on it (none of the last round lowered it by over 0.06 eV), and relaxed its atoms and period. It is one model, and a real interface has many structures.", "method": "XPS binding energies by ΔSCF in VASP 6.6.1, with plane waves to 420 eV and PAW potentials, in the meta-GGA r²SCAN, the meta-GGA LAK and the GGA PBEsol, each self-consistent. A binding energy is the total energy with one core electron taken from one atom, less the ground state's, with the atoms held. The valence electrons relax about the hole. The hole is spherical and has no spin, and the other core electrons are frozen, so there are no multiplets, spin–orbit splittings, satellites or widths. The structures were relaxed beforehand in our DFT code's r²SCAN. The runs have the one k-point (¼, ¼, 0), 0.2 eV of Gaussian smearing and no spin. The electron goes to the Fermi level, so the cell stays neutral. The hole's periodic images are removed by this study's own model of a Gaussian charge between grounded plates, with the oxide's calculated optical permittivity. The metal's electrons screen the hole, partly on its own atom, whose gain is counted in the bands within about 1 eV of the Fermi level. Holes are made only in the metal and within about 5.5 Å of it, since in so small a cell a further one and its images can pull the oxide's conduction band down to the Fermi level. The defect has the lowest form that a search found near its site, from starts that were built by rule or proposed by learned potentials. It's named as it was built, and its bonds show what it became. Only a few of the added and near atoms have a hole. Most near ones were picked for a bond to an added atom or for the largest change of their potential in our DFT code, so they aren't typical. The Fermi level sets its charge. Its own images are removed by that model too, with the static permittivity and a charge that is fitted to the far atoms' levels. The PAW files are Hf_sv_GW, O, W_sv_GW and Zr_sv. Where mixing didn't settle, a run went on by direct minimisation, and any error from FEXCP is that first try's.", "known_errors": "Against measurements, this study's HSE06 values (r²SCAN's at metals) were off on average by 0.32 eV (28.4%) in 55 shifts of atoms at interfaces or defects (with the right sign in 50 of the 51 of 0.3 eV or more), 0.33 eV (12.1%) in 16 shifts between layers (with the right sign in 16 of the 16 of 0.3 eV or more) and 0.42 eV (42% of a typical shift of 1 eV) in 38 lines counted from another element's or from a metal's Fermi level. Our marks are 25% with nine right signs in ten for each of the first two groups, and 0.5 eV for the third. By those, the first misses. Without GeO₂'s values, whose miss led us to change Ge's PAW file, the first group was 0.29 eV (26.6%) off, and the first misses. 49 more measured values have no calculated one. A measured peak's assignment to a bonding is itself often inferred, and some were measured on another shell, as Ga's and Ge's 3d. Of the shifts in the first two groups, W's 3 were 0.08 eV (22%) off, too small; O's 12 were 0.50 eV (32.1%) off. As a test of the frozen core, HSE06's shifts between gas molecules were set against all-electron ΔSCF in PySCF: W 4f was, in one shift, 0.20 eV (5%) too large; Hf 4f was, on average over 3 shifts, 0.29 eV (21%) too large; O 1s was, on average over 15 shifts, 0.02 eV (1%) off. The oxide's binding energies include this model's interface dipole, and are probably too high: against 18 measurements, such stacks' barriers for electrons in our DFT code's HSE06 were 0.8 eV off on average (25%) with oxidised interfaces and 1.3 eV (42%) with stoichiometric ones, mostly too low. In r²SCAN, in two stacks on Ru, a 4 × 4 mesh of k-points lowered the metal's line by 0.12 to 0.13 eV, which can be most of a metal atom's shift, and six of the oxide's by up to 0.06 eV (6% of a shift of 1 eV). In four stacks, twice the area moved eight of the oxide's lines by −0.07 to +0.12 eV. It raised most those whose hole draws part of an electron into the oxide, as happens where the barrier is low. ", "notes": ["No value is given where the hole and its periodic images pull an empty level of the oxide down to the Fermi level, and so draw electrons from the metal, which sudden photoemission need not do. That is so in r²SCAN, LAK and PBEsol for Hf211 in the clean stack and Hf216 in the clean stack.", "A hole within 3.5 Å of the metal can take much of an electron from it. Its value is then that of this well-screened state, which lies up to about 1 eV under the poorly screened one, may hold only part of the line's intensity, and doesn't count in a mean line. That is so in r²SCAN, LAK and PBEsol for Hf92 in the clean stack and Hf92 with the defect."], "conventions": "A shift is positive where the binding energy is higher, and counts from a layer's mean line in the clean stack: W 4f from that of the electrode and Hf 4f and O 1s from that of the orthorhombic Hf₀.₅Zr₀.₅O₂. A mean line is that of the layer's regular inner atoms, with their mean initial state and the mean screening of up to three of them. In the oxide they are those 3 to 5.5 Å from the metal, which screens them more than it would a thick film, and so unevenly that this zero is uncertain by a few tenths of an eV. A shift's initial-state part is that of the core's Kohn–Sham level in the ground state, and its final-state part is the rest, which comes from how the hole is screened. Each binding energy is calculated as a difference from the same line in a gas, and put on an absolute scale by the measured W 4f₇/₂ at 37.92 eV in W(CO)₆ (as given in Chen, Lawrence Berkeley Laboratory preprint LBL-11443, 1980) and O 1s at 539.9 eV in H₂O (as given in Huang, J. Chem. Theory Comput., 20, 7990, 2024). A shift uses no measured value. Bader charges are our DFT code's, in r²SCAN, without the hole. Atoms keep their numbers in the clean stack. A depth counts from the plane that divides two layers, which an interface's own atoms can lie on either side of. Added atoms follow the last. A change is an atom's binding energy with the defect, less its own in the clean stack. Places in Å count from the defect's centre, with z across the layers.", "mean_lines_of_the_clean_stack": [{"line": "W 4f", "layer": "electrode", "inner_atoms": 26, "of_which_a_hole_counts_in_the_mean": 1, "shift_eV": "the zero", "W 4f₇/₂ binding energy from the Fermi level, eV": {"r²SCAN": 30.96, "LAK": 31.01, "PBEsol": 31.04}, "standard_deviation_of_their_initial_state_shifts_in_PBEsol_eV": 0.03}, {"line": "Hf 4f", "layer": "orthorhombic Hf₀.₅Zr₀.₅O₂", "inner_atoms": 2, "of_which_a_hole_counts_in_the_mean": 0, "shift_eV": "the zero", "standard_deviation_of_their_initial_state_shifts_in_PBEsol_eV": 0.29}, {"line": "O 1s", "layer": "orthorhombic Hf₀.₅Zr₀.₅O₂", "inner_atoms": 38, "of_which_a_hole_counts_in_the_mean": 3, "shift_eV": "the zero", "O 1s binding energy from the Fermi level, eV": {"r²SCAN": 531.12, "LAK": 531.06, "PBEsol": 531.21}, "standard_deviation_of_their_initial_state_shifts_in_PBEsol_eV": 0.35, "part of the line that is screening by the other layers, in the continuum model, eV": -0.27}], "the_same_atoms_in_the_clean_stack": [{"atom": "W75", "place": "in the electrode's outer plane at interface 1", "bonds_angstrom": {"O82": 2.031, "W63": 2.636, "W60": 2.665, "W59": 2.695, "W54": 2.736, "W49": 3.137, "W76": 3.157, "W69": 3.225, "W66": 3.399}, "bader_charge": 0.23, "W 4f shift, eV": {"r²SCAN": -0.04, "LAK": -0.04, "PBEsol": -0.04}, "parts_of_PBEsol's_shift_eV": {"initial_state": 0.13, "final_state": -0.17}, "W 4f₇/₂ binding energy from the Fermi level, eV": {"r²SCAN": 30.93, "LAK": 30.97, "PBEsol": 31.0}}, {"atom": "Hf92", "place": "2.6 Å into the orthorhombic Hf₀.₅Zr₀.₅O₂ from the electrode's outer plane at interface 1", "bonds_angstrom": {"O82": 2.068, "O103": 2.185, "O83": 2.187, "O99": 2.206, "O111": 2.214, "O114": 2.251}, "bader_charge": 2.4, "Hf 4f binding energy from the Fermi level, less that of gaseous HfF₄ from the vacuum, eV": {"r²SCAN": -8.93, "LAK": -8.84, "PBEsol": -8.81}, "its_gain_of_electrons_with_the_hole_in_r²SCAN": 0.55}, {"atom": "O99", "place": "3.5 Å into the orthorhombic Hf₀.₅Zr₀.₅O₂ from the electrode's outer plane at interface 1", "bonds_angstrom": {"Hf89": 2.103, "Hf92": 2.206, "Zr119": 2.265, "Zr122": 2.297}, "bader_charge": -1.37, "O 1s shift, eV": {"r²SCAN": 0.09, "LAK": 0.08, "PBEsol": 0.12}, "parts_of_PBEsol's_shift_eV": {"initial_state": 0.28, "final_state": -0.16}, "O 1s binding energy from the Fermi level, eV": {"r²SCAN": 531.21, "LAK": 531.13, "PBEsol": 531.33}, "its_gain_of_electrons_with_the_hole_in_r²SCAN": 0.0}, {"atom": "O111", "place": "4.5 Å into the orthorhombic Hf₀.₅Zr₀.₅O₂ from the electrode's outer plane at interface 1", "bonds_angstrom": {"Zr123": 2.001, "Zr122": 2.068, "Hf92": 2.214}, "bond_angles_degrees": [112, 113, 130], "bader_charge": -1.32, "O 1s shift, eV": {"r²SCAN": -0.35, "LAK": -0.34, "PBEsol": -0.33}, "parts_of_PBEsol's_shift_eV": {"initial_state": -0.32, "final_state": -0.01}, "O 1s binding energy from the Fermi level, eV": {"r²SCAN": 530.78, "LAK": 530.72, "PBEsol": 530.88}, "its_gain_of_electrons_with_the_hole_in_r²SCAN": 0.0}], "with_the_defect": [{"place": "2.0 Å into the orthorhombic Hf₀.₅Zr₀.₅O₂ from the electrode's outer plane at interface 1", "new_bonds_angstrom": {"W71–Hf92": 3.12}, "broken_bonds_angstrom": {"Hf92–O99": 2.93}, "atoms_with_a_hole": [{"atom": "W75", "which": "2.0 Å from the defect's centre", "place": "in the electrode's outer plane at interface 1", "bonds_angstrom": {"W59": 2.506, "W54": 2.708, "W66": 2.793, "W60": 2.809, "W63": 3.0, "Hf92": 3.037, "W71": 3.129, "W49": 3.172, "W69": 3.318, "Hf93": 3.533}, "bader_charge": -0.38, "W 4f shift, eV": {"r²SCAN": -0.3, "LAK": -0.3, "PBEsol": -0.27}, "parts_of_PBEsol's_shift_eV": {"initial_state": -0.1, "final_state": -0.17}, "W 4f₇/₂ binding energy from the Fermi level, eV": {"r²SCAN": 30.66, "LAK": 30.71, "PBEsol": 30.76}, "change_eV": {"r²SCAN": -0.26, "LAK": -0.26, "PBEsol": -0.23}, "parts_of_PBEsol's_change_eV": {"initial_state": -0.23, "final_state": 0.0}}, {"atom": "Hf92", "which": "2.2 Å from the defect's centre", "place": "2.4 Å into the orthorhombic Hf₀.₅Zr₀.₅O₂ from the electrode's outer plane at interface 1", "bonds_angstrom": {"O83": 2.083, "O103": 2.192, "O114": 2.244, "O111": 2.285, "W75": 3.037, "W71": 3.125}, "bader_charge": 1.97, "Hf 4f binding energy from the Fermi level, less that of gaseous HfF₄ from the vacuum, eV": {"r²SCAN": -9.43, "LAK": -9.38, "PBEsol": -9.21}, "its_gain_of_electrons_with_the_hole_in_r²SCAN": 0.75, "change_eV": {"r²SCAN": -0.5, "LAK": -0.53, "PBEsol": -0.4}, "parts_of_PBEsol's_change_eV": {"initial_state": -0.12, "final_state": -0.28}}, {"atom": "O99", "which": "3.3 Å from the defect's centre", "place": "3.6 Å into the orthorhombic Hf₀.₅Zr₀.₅O₂ from the electrode's outer plane at interface 1", "bonds_angstrom": {"Hf89": 2.041, "Zr119": 2.145, "Zr122": 2.157}, "bond_angles_degrees": [105, 114, 119], "bader_charge": -1.34, "O 1s shift, eV": {"r²SCAN": -0.34, "LAK": -0.34, "PBEsol": -0.31}, "parts_of_PBEsol's_shift_eV": {"initial_state": -0.14, "final_state": -0.17}, "O 1s binding energy from the Fermi level, eV": {"r²SCAN": 530.78, "LAK": 530.71, "PBEsol": 530.9}, "its_gain_of_electrons_with_the_hole_in_r²SCAN": 0.0, "change_eV": {"r²SCAN": -0.43, "LAK": -0.42, "PBEsol": -0.43}, "parts_of_PBEsol's_change_eV": {"initial_state": -0.41, "final_state": -0.02}}, {"atom": "O111", "which": "2.1 Å from the defect's centre", "place": "4.0 Å into the orthorhombic Hf₀.₅Zr₀.₅O₂ from the electrode's outer plane at interface 1", "bonds_angstrom": {"Zr123": 2.02, "Zr122": 2.146, "Hf92": 2.285}, "bond_angles_degrees": [110, 119, 129], "bader_charge": -1.35, "O 1s shift, eV": {"r²SCAN": -0.44, "LAK": -0.44, "PBEsol": -0.42}, "parts_of_PBEsol's_shift_eV": {"initial_state": -0.18, "final_state": -0.24}, "O 1s binding energy from the Fermi level, eV": {"r²SCAN": 530.68, "LAK": 530.61, "PBEsol": 530.79}, "its_gain_of_electrons_with_the_hole_in_r²SCAN": 0.0, "change_eV": {"r²SCAN": -0.1, "LAK": -0.1, "PBEsol": -0.09}, "parts_of_PBEsol's_change_eV": {"initial_state": 0.14, "final_state": -0.23}}], "near_atoms_angstrom": {"W75": [0.45, 0.32, -1.93], "O111": [-0.23, 0.59, 1.97], "Hf92": [-0.21, 2.21, 0.35], "Hf93": [0.34, -2.2, 0.54], "O102": [1.88, -1.24, 1.67], "O81": [-1.62, -2.3, -0.1], "O112": [-0.8, -2.07, 2.35], "O99": [-2.65, 1.21, 1.64], "Zr123": [1.56, 0.54, 2.92], "Zr122": [-1.91, -0.42, 2.84], "O114": [1.42, 2.54, 1.85], "W69": [-1.69, -2.21, -2.1], "W66": [2.62, -1.44, -1.94], "O107": [3.31, 0.87, 1.81], "O83": [-1.64, 3.49, -0.45], "W76": [-2.61, 2.23, -1.93], "Hf95": [3.07, 2.5, 0.45]}, "PBEsol's initial-state changes of the near atoms' lines, with no hole, eV": {"W75 4f": -0.23, "O111 1s": 0.14, "Hf92 4f": -0.12, "Hf93 4f": -0.09, "O102 1s": -0.06, "O81 1s": 0.05, "O112 1s": -0.12, "O99 1s": -0.41, "Zr123 3d": 0.05, "Zr122 3d": 0.06, "O114 1s": -0.06, "W69 4f": 0.01, "W66 4f": -0.06, "O107 1s": 0.0, "O83 1s": -0.02, "W76 4f": -0.04, "Hf95 4f": -0.24}}], "agreement_of_the_functionals_on_the_changes": {"margin": 0.1, "all methods": {"on_each_atom's_sign": {"agree": 3, "disagree": 0, "too_close_to_tell": 1}, "on_each_pair's_order": {"agree": 5, "disagree": 0, "too_close_to_tell": 1}}, "LAK against r²SCAN": {"on_each_atom's_sign": {"agree": 3, "disagree": 0, "too_close_to_tell": 1}, "on_each_pair's_order": {"agree": 5, "disagree": 0, "too_close_to_tell": 1}, "mean_difference": -0.005, "mean_absolute_difference_as_percent_of_the_mean_size": 3.1, "mean_absolute_difference_in_changes_between_atoms_as_percent_of_their_mean_size": 8.8}, "PBEsol against r²SCAN": {"on_each_atom's_sign": {"agree": 3, "disagree": 0, "too_close_to_tell": 1}, "on_each_pair's_order": {"agree": 5, "disagree": 0, "too_close_to_tell": 1}, "mean_difference": 0.035, "mean_absolute_difference_as_percent_of_the_mean_size": 10.9, "mean_absolute_difference_in_changes_between_atoms_as_percent_of_their_mean_size": 23.4}}, "median minutes for one hole on 32 CPUs, with each functional starting from the last one's orbitals": {"PBEsol": 22.0, "r²SCAN": 15.5, "LAK": 14.1}, "run_times": ["single points of the ground state in VASP, in PBEsol, then r²SCAN, then LAK, 2 runs (257 to 258 atoms): 1,682 to 2,266 s each on 32 vCPUs (AMD EPYC, Intel Xeon).", "single points with a core hole in VASP, in PBEsol, then r²SCAN, then LAK, 14 runs (257 to 258 atoms): 1,701 to 6,327 s each on 32 vCPUs (AMD EPYC, Intel Xeon)."]}